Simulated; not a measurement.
{"formula": "LaPS4", "space_group": "I4_1/acd", "property": "point defect", "of": {"defect": "Zr on La's site", "site": ["La", "8a", 0, 0.25, 0.375]}, "method": {"name": "HSE06 supercell at one k-point, with the atoms held where r²SCAN+rVV10 left them after a search in PBEsol, and corrected for its size", "program": "VASP 6.6.1, with our DFT code for the band gap and the permittivities, and pydefect 0.10.1 for the correction", "known_error": "Twenty donors' levels were 0.13 eV from measured ones on average, but the eight deeper than 0.1 eV were 0.3 off and the worst 1.2."}, "notes": ["Charges from +1 to −3 were calculated, in a supercell of 48 atoms whose images lie 11.0 Å apart. There, at one mean-value k-point, away from Γ, VASP relaxed 18 defect structures with PBEsol, and then, with r²SCAN+rVV10, the best at each charge that the defect held. A relaxation stops, often at its first step in the second functional, once it is predicted to gain under 4 meV more in the first or 8 meV in the second, and that gain is counted. One that runs out of steps may have up to 50 meV left. The size correction (after Kumagai and Oba) uses a static permittivity of 9.0 to 10.7 by axis. Of two sites it is on the one that is lowest at a charge of +1, by 0.17 eV in PBEsol. Its other charges were started only there, and on another site its levels may differ.", "The remaining notes are on the crystal's structure and ground state.", "The gap in r²SCAN+rVV10 is typically 20 to 30% too narrow, by our tests."], "caution": "Some of these results are doubtful; see the notes after them.", "structure": {"origin_choice": 2, "cell": {"a": 11.003, "c": 19.516}, "sites": [["La", "8a", 0, 0.25, 0.375], ["La", "8b", 0, 0.25, 0.125], ["P", "16e", 0.0363, 0, 0.25], ["S", "32g", 0.0703, 0.0017, 0.8356], ["S", "32g", 0.095, 0.112, 0.0018]], "relaxed_in": "r²SCAN+rVV10", "starting_structure": "a calculated one from the Materials Project"}, "values": {"host_band_gap_eV": 3.54, "stable_charges": [1, 0, -1, -3], "transition_levels": [{"charges": "+1/0", "above_valence_band_eV": 2.4, "below_conduction_band_eV": 1.13}, {"charges": "0/-1", "above_valence_band_eV": 2.85, "below_conduction_band_eV": 0.68}, {"charges": "-1/-3", "above_valence_band_eV": 3.27, "below_conduction_band_eV": 0.26}]}, "ground_state": {"method": "r²SCAN+rVV10", "program": "our DFT code", "energy_above_hull_meV_per_atom": 0, "magnetic_order": "none"}, "notes_on_the_results": {"notes": ["VASP then ran HSE06 on five of the defect's structures and on the perfect cell, with the atoms held. Those are the states that were stable in r²SCAN or might become so, and the hybrid hasn't tested any other charge. The valence-band top is the perfect cell's highest level, moved by r²SCAN's step from its k-point to the true top, and the gap of 3.5 eV is HSE06's by our DFT code.", "As the Fermi level rises through the gap, the defect's charge goes from +1 to 0, then −1, then −3. (+1/0) lies 2.40 eV above the valence-band top and 1.13 eV below the conduction-band bottom. (0/−1) lies 2.85 eV above the valence-band top and 0.68 eV below the conduction-band bottom. (−1/−3) lies 3.27 eV above the valence-band top and 0.26 eV below the conduction-band bottom. It takes more than one electron at once (negative U), and there the charge −2 lies 0.16 eV higher.", "Counting from the valence-band top, the study from r²SCAN+rVV10's energies, in the same gap, has (+1/0) at 2.41 eV; (0/−1) at 2.72 eV; (−1/−3) at 3.20 eV.", "At a charge of +1, it has 8 S at 2.67 to 2.90 Å, where La had 8 S at 2.94 to 3.09 Å. At a charge of 0, with one unpaired electron and 84% of the atoms' spin on one Zr, it has 7 S at 2.67 to 2.87 Å, where La had 8 S at 2.94 to 3.09 Å (of which 1 S is now 4.00 Å away), and lies 0.4 Å off the site. At a charge of −1, it has 7 S at 2.37 to 2.92 Å, where La had 8 S at 2.94 to 3.09 Å (of which 1 S is now 4.02 Å away), and lies 0.5 Å off the site, and 3 S atoms have moved 0.6 to 0.8 Å off their sites. At a charge of −3, it has 7 S at 2.49 to 2.87 Å, where La had 8 S at 2.94 to 3.09 Å (of which 1 S is now 4.29 Å away), and lies 0.3 Å off the site, and 3 S atoms have moved 0.9 to 1.1 Å off their sites.", "Where Zr has a partly filled d or f shell, its levels are less sure, since its structures and spins are r²SCAN's, and a hybrid too can misplace such a shell. Much of the conduction-band bottom lies on La, whose 4f levels r²SCAN+rVV10 misplaces, so the defect's levels are less sure than usual. That near the conduction-band bottom, and at so high a charge, (−1/−3) may not lie in the gap at all, given the error of the correction for the cell's size.", "Places off the site weren't searched at a charge of +1, and so small an ion may lie lower at one. Only the nearest neighbours are listed, so longer bonds may be left out.", "In the study in r²SCAN, the last electron at a charge of −3 is bound hardly more deeply, if at all, than one that traps itself in the perfect crystal, which gains perhaps 0.23 eV with its self-interaction avoided. So it may belong or pass to the host, and that charge may not be stable. HSE06 often makes so wide a gap too narrow, by a few tenths of an eV or, in the widest, by over 2 eV, so levels may lie further from one edge or both than is given, and one just inside the true gap may be missed.", "The remaining notes are on the crystal's structure and ground state.", "Learned potentials relaxed some other structures of this formula and put them higher, and DFT didn't calculate them, so one may still be lower."]}, "run_times": {"this_property": ["Our DFT code, r²SCAN single point (48 atoms, 2×2×2 k-mesh): 24 s on 4 vCPUs (AMD EPYC).", "Our DFT code, r²SCAN single point (48 atoms, 32 k-points): 17 s on 16 vCPUs (AMD EPYC).", "Our DFT code, r²SCAN single point with band energies, 4 runs (48 atoms): from 15 s (2×2×2 k-mesh, bands at 11 k-points) to 32 s (2×2×2 k-mesh, bands at 32 k-points) on 16 vCPUs (AMD EPYC), summing to 81 s.", "Our DFT code, HSE06 single point with band energies (48 atoms, 9 k-points, bands at 2 k-points): 6.1 min on 32 vCPUs (AMD EPYC).", "Our DFT code, r²SCAN DFPT Γ-point phonons, permittivity and Born charges with their ground state (48 atoms, 16 k-points, further k-points of its own for the field's response): 2.8 min on 16 vCPUs (AMD EPYC).", "pydefect, finite-size charge corrections, 23 runs: 2 s each on 4 vCPUs, summing to 46 s.", "Its runs, timed or not, include those on the perfect crystal, and the semilocal search for the defect's structures."]}}